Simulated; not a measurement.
{"formula": "In6GaSn2", "space_group": "C2/m", "property": "optical response and colour of a metal", "method": {"name": "r²SCAN", "program": "dft", "known_error": "In our tests on 21 metals, its reflectance near 633 nm missed the measured one by 4 percentage points in the median, but by 19 to 28 in copper, TiN and AuAl₂, and in an earlier test by 38 in VN."}, "notes": ["The spectrum is that of independent particles, without local fields or spin–orbit coupling. The free electrons' damping isn't calculated, but taken as 0.1 eV. The transitions between bands are smeared by 0.1 eV, and their lifetimes, which would smooth peaks and dips, are left out.", "A reflectance is a flat surface's at normal incidence, and the colour is that of its mirror reflection in daylight. They and ε are means over polarisations. The film is free-standing and has that mean ε, and the sunlight is AM1.5G. The sphere is far smaller than the wavelength, and a value for a range is a mean over photon energy.", "The lowest plasmon is taken as the first energy at which ε₁ rises through zero with an ε₂ under 2, or under 5 if that zero is sharp. The strongest peak of energy loss can lie far higher. Over 8 eV ε₁ often grazes zero, so the plasmon can be many eV wide, and another zero could have counted. Its energy hasn't been tested against measurement.", "The remaining notes are on the crystal's structure and ground state.", "r²SCAN puts grey tin, the reference for Sn, about 0.1 eV per atom too far below white tin, the metal (against the real difference in Mehl et al., arXiv:2010.07168). So a metal's formation energy can be about 0.1 eV too high for each Sn atom, as our fit to measured intermetallics also finds, with a wide scatter. That changes its energy above the hull only where elemental Sn is a competing phase."], "caution": "The crystal's structure or ground state is in some doubt; see the notes after the results.", "structure": {"cell": {"a": 11.668, "b": 4.354, "c": 10.336, "beta": 117.05}, "sites": [["In", "4i", 0.0341, 0, 0.3298], ["In", "4i", 0.3421, 0, 0.4277], ["In", "4i", 0.3514, 0, 0.117], ["Ga", "2a", 0, 0, 0], ["Sn", "4i", 0.3252, 0, 0.806]], "relaxed_in": "r²SCAN", "starting_structure": "a calculated one from the Alexandria database"}, "values": {"unscreened_plasma_energy_of_free_electrons_eV": 7.49, "least_unscreened_plasma_energy_over_polarisations_eV": 7.17, "polarisation_of_plasmon_and_onset": "none, as they are those of the mean ε", "lowest_plasmon_eV": 11.76, "interband_onset_eV": null, "reflectance_percent": {"450 nm": 87, "550 nm": 87, "633 nm": 87, "650 nm": 87}, "permittivity_at_633_nm": {"ε1": -42, "ε2": 23}, "interband_ε2": {"0.5 eV": 195, "0.75 eV": 119, "1 eV": 83, "1.25 eV": 59, "1.5 eV": 41, "2 eV": 20, "3 eV": 6.2, "5 eV": 1.4}, "plasmonic_quality_−ε1/ε2_at_633_nm": 1.9, "colour_CIELAB": {"L*": 95, "a*": 0, "b*": 0, "C*": 0}, "sunlight_absorbed_by_an_opaque_piece_percent": 13, "daylight_through_a_10_nm_film_percent": 12, "width_of_hyperbolic_range_eV": 0.0, "absorption_of_a_small_sphere_in_water_um2_per_um3": {"400 to 700 nm": 4.3, "700 to 1350 nm": 1.2}, "mean_interband_ε2_from_800_to_2500_nm": 90}, "ground_state": {"method": "r²SCAN", "program": "dft", "energy_above_hull_meV_per_atom": 87, "magnetic_order": "none"}, "notes_on_the_results": {"notes": ["The free electrons' plasma energy is 7.49 eV (7.8 along b, 7.5 at 40° from a and 7.2 at 13° from c). With the transitions between bands, the lowest plasmon lies at 11.76 eV, where the mean ε₁ rises through zero and ε₂, with the free electrons' part, is 0.13.", "The mean ε₂ of the transitions between bands is already over 1 at 0.3 eV, the lowest energy that is looked at, so no onset is given. A clear window, in which it stays under 1 just above the plasmon, is looked for only where the plasmon lies under 5 eV.", "The absorption of a small sphere of it in water has no strong, clear peak between 0.5 and 5 eV, but rises to 69 μm² per μm³ by 5 eV. The sphere's plasmon needs ε₁ near −3.5 and a small ε₂.", "The remaining notes are on the crystal's structure and ground state.", "The crystal's relaxation moved far from the starting structure."]}, "run_times": {"this_property": ["r²SCAN single point with independent-particle optics (9 atoms, 280 k-points, 140-point k-mesh for the optics, 128 bands, k·p interpolation between the k-points): 4.8 min on 4 vCPUs (Intel Xeon)."]}}